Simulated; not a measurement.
{"formula": "La9YMg2", "space_group": "P4/mmm", "property": "orbital make-up of the electronic states", "method": {"name": "r²SCAN, with Löwdin's projections of the states", "program": "our DFT code", "known_error": "In our tests on 61 crystals, our DFT code and VASP agreed within 0.05 eV on a centre and 1 point on a share nine times in ten, but another choice of orbitals often changes a share by 10 to 60% of itself, and typically moves a centre by 0.1 eV, or by 0.3 for an early metal's d and 0.7 for a metal's p."}, "notes": ["Our DFT code projects the states on free atoms' orbitals, made orthogonal by Löwdin's method, and our own script averages over energy, so counts and shares are approximate.", "The remaining notes are on the crystal's structure and ground state.", "r²SCAN can give a metal moments that are too large, or that the real one lacks, and can choose the wrong order."], "caution": "Some of these results are doubtful; see the notes after them.", "values": {"filled_shells": null, "shares_at_the_fermi_level_percent": null}, "structure": {"cell": {"a": 5.202, "c": 15.523}, "sites": [["La", "1a", 0, 0, 0], ["La", "2e", 0, 0.5, 0.5], ["La", "2g", 0, 0, 0.3372], ["La", "4i", 0, 0.5, 0.1697], ["Y", "1c", 0.5, 0.5, 0], ["Mg", "2h", 0.5, 0.5, 0.336]], "relaxed_in": "r²SCAN", "starting_structure": "a calculated one from the Alexandria database"}, "ground_state": {"method": "r²SCAN", "program": "our DFT code", "energy_above_hull_meV_per_atom": 39, "magnetic_order": "antiferromagnetic"}, "notes_on_the_results": {"notes": ["A run for this analysis departs from the ground state's: a moment differs by 0.29 μB. So one of the two isn't converged, or they are in different states. For that reason its figures, which follow, don't count as the crystal's values. Filled states per atom, of the shells that this analysis covers, with their centre, and in brackets their mean energies around the 10% and the 90% mark: La 5d, 2.5 electrons at −0.84 eV (−2.07 to −0.18); La 4f, 0.1 electrons at −0.54 eV (−1.47 to −0.09); Y 4d, 1.8 electrons at −0.77 eV (−1.41 to −0.19). Energies are from the Fermi level, and states are counted down to −12 eV, or −17 for La 5d and Y 4d. A shell may have gaps between its marks, and a little weight in a distant band can pull either one far out. The d shells of La and Y are wide enough to take in part of their neighbours' states, so their counts can be too high. The f shell of La is empty in the free atom, so what is counted in it is mixed in from other states, and depends much on the projection.", "A run for this analysis departs from the ground state's: a moment differs by 0.29 μB. So one of the two isn't converged, or they are in different states. For that reason its figures, which follow, don't count as the crystal's values. States at the Fermi level, per eV and per atom of each element: La 5d 1.192, La 4f 0.102 and Y 4d 0.834. So the states there are 76% La 5d, 7% La 4f, 6% Y 4d and 11% in other orbitals. The d shells of La and Y are wide enough to take in part of their neighbours' states, so their shares can be too high. The f shell of La is empty in the free atom, so its share depends much on the projection. All the states, of both spins, per eV and atom: 1.172 at the Fermi level. Below it they average 1.352 over 0.3 eV and 1.398 over 1.5 eV, and above it 1.466 and 1.621. Within 1.5 eV of the Fermi level, and averaged over about 0.1 eV, that density is highest (2.10) at +1.15 eV. It is lowest (0.85) at the lower end of that range."]}, "run_times": {"this_property": ["Our DFT code, r²SCAN single point with density of states, 4 runs (24 atoms, 507-point k-mesh for the density of states, spin-polarised): from 4.2 min (147 k-points) to 10 min (300 k-points) on 16 vCPUs (AMD EPYC), summing to 27 min."]}}